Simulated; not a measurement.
{"fragment": "Hhfac", "formula": "C5H2O2F6", "abbreviations": {"Hhfac": "hexafluoroacetylacetone (enol), C5H2O2F6"}, "face": "Cu(111)", "about": "Part of a network of reactions for the thermal atomic layer deposition of Cu on itself. The slab was cut from the crystal at rev-vdW-DF2's lattice (a = 3.608 Å), and is 6.2 Å thick, with its lowest 50% of atoms held. In rev-vdW-DF2's tests of this slab with Cl, CO and an adatom, a finer k-mesh than the energies' moved an energy of adsorption by up to 0.02 eV (1.4%), a wider cell (where the site was the same) by 0.03 eV (2.2%), and more held layers by 0.04 eV (3.0%), where the percentages are of those energies' mean size.", "method": "Plane-wave PAW DFT. rev-vdW-DF2 made the structures and vibrations, from starts that learned potentials proposed, and r²SCAN+rVV10, optB88-vdW and RPBE are single points on those structures. optB88-vdW is close kin to rev-vdW-DF2, so their agreement shows little, and RPBE has no dispersion, so it binds large fragments too weakly. A star marks what is adsorbed. Each fragment is alone in its cell on a clean face, where a film that grows is crowded and rough. Energies are electronic, with no zero-point energy unless they say so. The slab is Cu100, with its lowest 50 atoms held, in a cell of 1.41 nm² by 25 Å, with a dipole correction. Its k-mesh is 2×2 shifted for structures and 3×3 shifted for energies, which are extrapolated from a Gaussian smearing of 0.2 eV. Each energy had a search for lower electronic states. rev-vdW-DF2's also tested for a magnet, and the other methods have spin only where it found one. Free molecules and solids were relaxed in rev-vdW-DF2 too, in cells and meshes of their own, and each method has one cutoff for them and the slab. Atoms count as bonded within 1.22 times the sum of their covalent radii plus 0.1 Å, and hollows of different stacking aren't told apart. Wavenumbers are with the slab held still, so by the reduced mass the stretch of a bond to one of its atoms is too low, by up to about half where that atom is much the lighter.", "search": "The learned potential PET-MAD relaxed 112 starts, which were made by docking it at random sites. It then tried 96 changes to the lowest. Another learned potential relaxed 144 more starts. DFT relaxed 4 of the proposed structures.", "known_errors": ["Against 9 binding energies of H, O and small molecules on Ru, Rh and Ir, derived from measurements, the mean absolute error was 0.33 eV (29% of the mean size) in rev-vdW-DF2, 0.49 (43%) in r²SCAN+rVV10, 0.33 (29%) in optB88-vdW and 0.29 (25%) in RPBE. In rev-vdW-DF2, all of them were too strong. RPBE's error is mostly that of NH₃ and two alkanes, which it binds too weakly or not at all. In rev-vdW-DF2, 7 differences between them of over 0.2 eV (0.61 on average) were 25% off, and 100% had the right sign. So rev-vdW-DF2 missed our pass mark (0.2 eV and 25%, with differences under 50% off and 85% right in sign). Trends between faces are barely tested. No measured case had a halogen, a precursor or a large ligand, or was on Mo or a compound.", "A random 75 early fragments were searched again, about three times as hard and from another seed. In rev-vdW-DF2 that found a state over 0.1 eV lower (3% of a mean formation energy) in 6 of them, by at most 0.8 eV. The larger ones among them had had about 50 to 65 starts on PET-MAD, where later ones have 112."], "first_starts_that_became_something_else_on_PET-MAD": {"CF2C(O)CHC(CF3)OH* + F*": 1}, "adsorption_energy_eV": {"reaction": "Hhfac(g) → Hhfac*", "rev-vdW-DF2": -0.47, "r²SCAN+rVV10": -0.67, "optB88-vdW": -0.66, "RPBE": 0.35, "range": "1.02 eV, 190% of their mean size (0.20 eV without RPBE)", "signs": "differ, but only by RPBE's"}, "formation_energy_eV": {"reaction": "2 H2O(g) + 5 CH4(g) + 6 HF(g) → Hhfac* + 14 H2(g)", "rev-vdW-DF2": 9.28, "r²SCAN+rVV10": 9.89, "optB88-vdW": 8.88, "RPBE": 11.68, "range": "2.80 eV, 28% of their mean size (1.01 eV without RPBE)", "signs": "agree"}, "desorption": {"about": "Whole, by detailed balance with an ideal gas, assuming that every collision sticks with no barrier, on 15 sites a nm². It may react sooner. The adsorbate's atoms vibrate harmonically on a rigid slab, with imaginary modes and those under 50 cm⁻¹ raised to that, which understates the entropy of what is loosely bound.", "°C": [200, 300, 400], "rev-vdW-DF2_zero_point_change_on_adsorbing_eV": 0.01, "free_energy_of_adsorption_at_10_Pa_eV": {"r²SCAN+rVV10": [0.66, 0.92, 1.18], "optB88-vdW": [0.66, 0.93, 1.19]}, "log10_rate_constant_per_s": {"r²SCAN+rVV10": [10.7, 11.8, 12.5], "optB88-vdW": [10.8, 11.9, 12.6], "range": [0.1, 0.1, 0.1]}, "unbound_at_this_structure_or_too_weakly_bound_for_a_rate_in": ["rev-vdW-DF2", "RPBE"]}, "in_rev-vdW-DF2": {"bonded": "no bond to the slab", "bonds_to_the_slab_Å": "none, and the nearest contact is 3.13 Å", "own_bonds_Å": {"O1–C2": 1.25, "C2–C3": 1.43, "C3–C5": 1.37, "C5–O6": 1.31, "C5–C8": 1.53, "C8–F9": 1.35, "C8–F10": 1.35, "C8–F11": 1.35, "C2–C12": 1.55, "C12–F13": 1.36, "C12–F14": 1.35, "C12–F15": 1.34}, "bader_charge_e": -0.11, "bader_charges_e": {"O1": -1.09, "C2": 0.9, "C3": -0.01, "C5": 0.67, "O6": -1.09, "C8": 1.78, "F9": -0.63, "F10": -0.61, "F11": -0.63, "C12": 1.76, "F13": -0.61, "F14": -0.64, "F15": -0.64}, "work_function_eV": {"clean": 5.04, "with_it": 4.97}, "largest_move_of_a_slab_atom_Å": 0.01, "wavenumbers_cm-1": "9 14 17 30 37 38 41 47 95 109 121 212 238 249 294 316 349 417 428 485 500 550 563 641 688 710 735 790 803 905 971 1074 1077 1090 1095 1129 1133 1205 1270 1350 1433 1594 1613 2694 3151", "poses_and_their_eV_above_it_on_the_structures_mesh": [["no bond to the slab", 0.0], ["O to 1 Cu (×2); C to 1 Cu (×2)", 0.22], ["O to 1 Cu; C to 1 Cu", 0.24]], "structure_Å": "O1 0.00 0.00 3.26; C2 -0.87 -0.87 3.47; C3 -2.27 -0.60 3.58; H4 -2.99 -1.39 3.73; C5 -2.66 0.72 3.55; O6 -1.84 1.73 3.37; H7 -0.91 1.30 3.25; C8 -4.09 1.15 3.84; F9 -4.46 2.19 3.08; F10 -4.20 1.52 5.14; F11 -4.96 0.14 3.63; C12 -0.39 -2.32 3.74; F13 -0.29 -2.51 5.07; F14 -1.28 -3.23 3.26; F15 0.80 -2.56 3.19"}, "run_times": ["a search for a fragment's poses with the learned potential PET-MAD (115 atoms): 963 s on 16 vCPUs (AMD EPYC).", "relaxations with a learned potential, and not DFT (115 atoms): 39 s on one shared H100.", "rev-vdW-DF2 relaxation of a slab, 5 runs (100 to 115 atoms): 52 to 884 s each on 16 vCPUs (AMD EPYC, Intel Xeon).", "rev-vdW-DF2 single point on a slab, with a search for lower electronic states, 2 runs (100 atoms): 39 to 812 s each on 16 vCPUs (AMD EPYC, Intel Xeon).", "r²SCAN+rVV10 single point on a slab, with a search for lower electronic states, 2 runs (100 to 115 atoms): 264 to 308 s each on 16 vCPUs (AMD EPYC).", "optB88-vdW single point on a slab, with a search for lower electronic states, 2 runs (100 to 115 atoms): 194 to 319 s each on 16 vCPUs (Intel Xeon).", "RPBE single point on a slab, with a search for lower electronic states, 2 runs (100 to 115 atoms): 108 to 118 s each on 16 vCPUs (Intel Xeon).", "a run of the DFT code that needed more memory (115 atoms): 718 s on 16 vCPUs (AMD EPYC).", "rev-vdW-DF2 single point on a slab, with a search for lower electronic states (115 atoms): 348 s on 32 vCPUs (AMD EPYC).", "rev-vdW-DF2 force constants of an adsorbate by finite differences in the DFT code, 3 runs (115 atoms): 1,216 to 1,429 s each on 16 vCPUs (AMD EPYC, Intel Xeon)."]}